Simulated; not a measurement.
{"formula": "CdInPSe", "space_group": "R3m", "property": "point defect", "of": {"defect": "Cd vacancy"}, "method": {"name": "r²SCAN+rVV10 supercell at one k-point, searched from several starting structures in PBEsol, corrected for its size, and set against HSE06's band edges", "program": "VASP 6.6.1, with our DFT code for the band edges and the permittivity, and pydefect 0.10.1 for the correction", "known_error": "This sort of defect wasn't checked systematically, but donors' levels deeper than 0.1 eV were 0.4 eV from measured ones on average, and anion vacancies' 0.6 eV, and localised holes were up to 0.8 eV too deep; formation energies were 0.5 eV off for Schottky and Frenkel pairs, nearly all in halides, and a like calculation of neutral oxygen vacancies was 0.8 eV off."}, "notes": ["Charges from +2 to −2 were calculated, in a supercell of 48 atoms whose images lie 11.2 Å apart. There, at one mean-value k-point, away from Γ, VASP relaxed 23 defect structures with PBEsol, and then, with r²SCAN+rVV10, the best at each charge that the defect held. A relaxation stops, often at its first step in the second functional, once it is predicted to gain under 4 meV more in the first or 8 meV in the second, and that gain is counted. One that runs out of steps may have up to 50 meV left. The size correction (after Kumagai and Oba) uses a static permittivity of 11.3 to 11.4 by axis.", "At a charge of 0 or above, the vacancy's holes can bond the anions around it in many ways. So further starting structures brought those anions together, or moved one towards the empty site. The most promising new structures, if any, were also relaxed in r²SCAN+rVV10, and count where it finds them clearly lower. A still lower one isn't ruled out.", "Only the nearest neighbours are listed, so longer bonds may be left out."], "caution": "Some of these results are doubtful; see the notes after them.", "structure": {"cell": {"a": 4.211, "c": 20.953}, "sites": [["Cd", "3a", 0, 0, 0], ["In", "3a", 0, 0, 0.4903], ["P", "3a", 0, 0, 0.1207], ["Se", "3a", 0, 0, 0.6165]], "relaxed_in": "r²SCAN+rVV10", "starting_structure": "a calculated one, made by putting other elements into a structure from the Materials Project or the Crystallography Open Database and relaxing it with the learned potential PET-OMat"}, "values": {"host_band_gap_eV": 1.36, "stable_charges": [2, -1, -2], "further_charges_may_be_stable": true, "transition_levels": [{"charges": "+2/-1", "above_valence_band_eV": null, "below_conduction_band_eV": null}, {"charges": "-1/-2", "above_valence_band_eV": 0.94, "below_conduction_band_eV": 0.43, "kind": "hole localised at the defect"}], "formation_energy_with_fermi_level_at_valence_band_top_eV": {"+2": 2.45, "+1": 2.53, "0": 2.66, "-1": 2.66, "-2": 3.6}, "formation_energy_with_fermi_level_in_mid_gap_eV": 1.98, "growth_for_these_energies": {"favours_the_defect": "most", "chemical_potentials_from_elements_at_0_K_eV": {"Cd": -0.74}, "in_equilibrium_with": ["the phases into which the crystal would decompose, in its place", "elemental P", "solid CdSe from the Materials Project", "solid InP from the Materials Project", "solid CdIn₂Se₄ from the Materials Project"]}, "opposite_growth": {"chemical_potentials_from_elements_at_0_K_eV": {"Cd": 0.0}, "in_equilibrium_with": ["the phases into which the crystal would decompose, in its place", "elemental Cd"], "adds_to_formation_energy_eV": 0.74}, "unpaired_electrons": {"+2": 0, "-1": 1, "-2": 0}, "capture_of_a_carrier": {"charge_before": -1, "captures": "electron", "zero_phonon_line_eV": 0.43, "relaxation_energy_eV": 0.51, "mean_phonon_energy_meV": 15, "huang_rhys_factor": 33.3, "classical_barrier_to_nonradiative_capture_eV": 0.0, "emission_peak_if_radiative_eV": null, "emission_width_at_300_K_eV": null}}, "ground_state": {"method": "r²SCAN+rVV10", "program": "our DFT code", "energy_above_hull_meV_per_atom": 18, "magnetic_order": "none"}, "notes_on_the_results": {"notes": ["Aligned by the mean electrostatic potential, HSE06's valence-band top lies 0.24 eV below r²SCAN+rVV10's, and its conduction-band bottom 0.17 eV above r²SCAN+rVV10's, whose gap is 0.96 eV with the supercell's settings. Unless it is said below, a deep level stays put while those edges move, so its depth changes by that edge's shift.", "The level (+2/−1) isn't settled, since if the localised hole comes out too deep, it comes out too near the valence band. The crossing (+2/−2) doesn't depend on that, and lies 0.29 eV above the valence-band top. At the level (−1/−2) the hole is localised on a single P (one with 3 In neighbours). Its energy is taken from the orbital that it empties, in the distorted cell with that orbital filled, since r²SCAN would spread it out, and moves with the valence-band top from r²SCAN to HSE06.", "At a charge of −2, its nearest P (at first 2.53 Å away) moves about 0.25 Å inwards, and its 3 nearest Se (at first 2.65 Å away) move about 0.25 Å inwards. At a charge of +2, one Se atom nearby moves 2.3 Å, into the empty site, and then has 1 P at 2.31 Å and 1 Se at 2.44 Å. At a charge of −1 the defect has the localised hole. 57% of its orbital is on one P, with 12% in all on two Se nearby. The P's 3 bonds to In, of 2.52 Å, lengthen by 0.04 Å. The P moves 0.43 Å relative to those neighbours.", "At a charge of 0 it or the atoms near it can rearrange, but the best such structure that was found misses being stable by 0.07 eV where it comes nearest: one Se atom nearby moves 1.6 Å towards the site, and then has 1 P at 2.37 Å and 2 Cd at 2.75 Å.", "These energies put the crystal 18 meV per atom above its competing phases of other formulas, which is within the functional's error, so it is taken as level with them, which narrows the chemical potentials' range or fixes them.", "At a charge of −1 the defect can capture an electron from the conduction-band bottom, which frees 0.43 eV. The atoms then move, by 4.5 amu^½ Å in mass-weighted distance, and give 0.51 eV to phonons, which is more than that, so it gives off no light. Of that relaxation, 0.08 eV is the correction for the cell's size, mostly for the ions' polarisation beyond it. The motion and its forces are only those within the cell. By the forces that set off that motion, the phonons' mean energy is 15 meV, and so the Huang–Rhys factor is 33. The two states' parabolas cross 0.00 eV up, which is the classical barrier to capture without light. Any error in HSE06's gap passes into these energies. Stiff modes rule the phonons' mean energy, so the Huang–Rhys factor is a lower bound. In our tests in GaN, this method's emission peaks were 0.15 to 0.9 eV too low.", "These numbers aren't settled, and are only for information. Counted from the valence-band top, the runs put the level (+2/−1) at 0.07 eV.", "The remaining notes are on the crystal's structure and ground state.", "At its size, the gap in r²SCAN+rVV10 is typically 20 to 40% too narrow, by our tests, and can be under half the real one."]}, "run_times": {"this_property": ["Our DFT code, r²SCAN single point, 2 runs (4 atoms): 6 s (108 k-points) and 8 s (392 k-points) on 4 vCPUs (AMD EPYC).", "Our DFT code, r²SCAN single point with band energies, 5 runs (4 atoms): from 7 s (242 k-points, bands at 12 k-points) to 17 s (242 k-points, bands at 150 k-points) on 4 vCPUs (AMD EPYC), summing to 50 s.", "Our DFT code, HSE06 single point with band energies (4 atoms, 196 k-points, bands at 1 k-point): 36 s on 16 vCPUs (AMD EPYC).", "Our DFT code, r²SCAN DFPT Γ-point phonons, permittivity and Born charges with their ground state (4 atoms, 242 k-points, 1,323-point k-mesh for the density and further k-points of its own for the field's response): 41 s on 16 vCPUs (AMD EPYC).", "pydefect, finite-size charge corrections, 27 runs: 2 to 3 s each on 4 vCPUs (AMD EPYC), summing to 66 s.", "Its runs, timed or not, include those on the perfect crystal, and any on an element, but not those behind its hull of competing phases."]}}